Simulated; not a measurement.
{"formula": "CaLa5In6", "space_group": "Cmmm", "property": "Bader charges", "method": {"name": "r²SCAN, with Bader's analysis of the density", "program": "our DFT code", "known_error": "In our tests on over 100 crystals, our DFT code's and VASP's mean charges of an element differed by 0.01 e in the median, and by about 0.3 e at most, in perchlorates, where our DFT code's match a calculation with all the electrons."}, "notes": ["A Bader charge is not an oxidation state: in a salt it's usually smaller, and in an alloy it also counts how the atoms share the space.", "Our own script averages the atoms' charges, and gives any maximum of the density on a bond between two like atoms of a non-metal or metalloid to those atoms.", "Electrons between the atoms, as in an electride, count as an atom's unless the density has a maximum there."], "values": {"mean_charges_e": {"Ca": 1.32, "La": 1.19, "In": -1.21}, "mean_basin_volumes_Å3": {"Ca": 15.7, "La": 26.5, "In": 36.5}}, "structure": {"cell": {"a": 5.549, "b": 16.69, "c": 7.929}, "sites": [["Ca", "2a", 0, 0, 0], ["La", "2d", 0, 0, 0.5], ["La", "4i", 0, 0.3373, 0], ["La", "4j", 0, 0.33, 0.5], ["In", "4l", 0, 0.5, 0.2492], ["In", "8n", 0, 0.1637, 0.244]], "relaxed_in": "r²SCAN", "starting_structure": "a calculated one from the Alexandria database"}, "ground_state": {"method": "r²SCAN", "program": "our DFT code", "energy_above_hull_meV_per_atom": 14, "magnetic_order": "none"}, "run_times": {"this_property": ["Our DFT code, r²SCAN single point with Bader charges (12 atoms, 300 k-points): 16 s on 16 vCPUs (AMD EPYC)."]}}